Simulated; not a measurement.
{"formula": "Tl2Se3", "space_group": "C2/c", "property": "band gap under pressure", "method": {"name": "r²SCAN+rVV10, from cells of slightly less and more volume with the shape and atoms relaxed, at 0 K", "program": "dft", "known_error": "In our tests of r²SCAN on nine mostly stiff crystals without moments, the gap's dE/d ln V was on average 1.0 eV from the measured one and its dE/dP 7 meV per GPa, though a soft crystal's error per GPa can be many times that."}, "notes": ["The slopes leave out spin–orbit coupling, which can change them.", "The remaining notes are on the crystal's structure and ground state.", "Without spin–orbit coupling, a narrow gap in r²SCAN+rVV10 of a compound of Sb, Te, Hg or Tl can be too wide as well as too narrow."], "caution": "Some of these results are doubtful; see the notes after them.", "structure": {"cell": {"a": 12.503, "b": 6.338, "c": 7.442, "beta": 110.74}, "sites": [["Tl", "8f", 0.1104, 0.1724, 0.4719], ["Se", "4e", 0, 0.644, 0.25], ["Se", "8f", 0.1869, 0.3373, 0.0648]], "relaxed_in": "r²SCAN+rVV10", "starting_structure": "a calculated one from the Materials Project"}, "values": {"gap_slope_with_pressure_meV_per_GPa": -14.2, "gap_slope_with_log_volume_eV": 0.39, "least_direct_gap_slope_with_log_volume_eV": 1.33, "hydrostatic_bulk_modulus_GPa": 27.4}, "ground_state": {"method": "r²SCAN+rVV10", "program": "dft", "energy_above_hull_meV_per_atom": 36, "band_gap_eV": 0.8, "band_gap_with_spin_orbit_eV": 0.72, "magnetic_order": "none"}, "notes_on_the_results": {"notes": ["With 2% less and more volume (steps of 0.02 in ln V), and the shape and atoms relaxed, the pressure changes by +0.58 and −0.51 GPa, which is a bulk modulus of 27.4 GPa. Each 1% of volume changes a by 0.45%, b by 0.19% and c by 0.45%, and the angles too.", "The r²SCAN+rVV10 gap changes by −8 meV when squeezed and by +8 meV when stretched, so dE/d ln V is 0.39 eV and dE/dP is −14.2 meV per GPa.", "The least direct gap changes by −29 meV when squeezed and by +24 meV when stretched, so its dE/d ln V is 1.33 eV and its dE/dP is −48.6 meV per GPa.", "A slope of under 1 eV in the volume is within the method's error, so even its sign is unsure.", "The remaining notes are on the crystal's structure and ground state.", "Learned potentials relaxed some other structures of this formula and put them higher, and DFT didn't calculate them, so one may still be lower."]}, "run_times": {"this_property": ["r²SCAN+rVV10 relaxation in a fixed cell, 9 runs (10 atoms, 135 k-points): from 11 s (3 steps) to 21 s (5 steps) on 16 vCPUs (AMD EPYC), summing to 2.4 min.", "r²SCAN+rVV10 single point with band energies, 3 runs (10 atoms, bands at 54 k-points): from 8 s (96 k-points) to 10 s (100 k-points) on 16 vCPUs (AMD EPYC), summing to 27 s.", "Together these used 46 vCPU-minutes."]}}